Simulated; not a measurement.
{"formula": "SeO2", "space_group": "P4_2/mbc", "property": "a calculation that gave no result", "of": {"calculation": "a search for hops in a learned potential", "settings": {"ion": "O", "by": "interstitial"}}, "method": {"name": "a search for hops in a learned potential, for the crystal as relaxed in r²SCAN+rVV10", "program": "UPET 0.3.1, and the DFT code"}, "notes": ["The remaining notes are on the crystal's structure and ground state.", "The gap in r²SCAN+rVV10 is typically 20 to 30% too narrow, by our tests."], "structure": {"cell": {"a": 8.283, "c": 5.065}, "sites": [["Se", "8h", 0.1352, 0.207, 0], ["O", "8g", 0.3622, 0.8622, 0.25], ["O", "8h", 0.0586, 0.8278, 0]], "relaxed_in": "r²SCAN+rVV10", "starting_structure": "a calculated one from the Materials Project"}, "ground_state": {"method": "r²SCAN+rVV10", "program": "dft", "energy_above_hull_meV_per_atom": 0, "magnetic_order": "none"}, "notes_on_the_results": {"notes": ["No barrier is given for interstitial O, since the search in the learned potential failed to reach the saddle of a hop that may decide the barrier, and a second search, in PET-OMat, gave no sound path either. So DFT had no sound path to calculate. The search ran in the learned potential PET-MAD, in a supercell of 48 atoms that repeats every 9.7 Å, with the crystal's lattice held. The interstitial and its saddles were then relaxed again in a cell of 288 atoms (16.6 Å), whose energies are given. The potential has no notion of charge. The interstitial can rest in several forms. Form A is at (0.26, 0.11, 0.00), with 1 Se at 1.58 Å. Form B, which is 0.38 eV higher, is a pair of O atoms 1.42 Å apart that share one O1 site. Form C, which is 1.06 eV higher, is at (0.08, 0.08, 0.35), with 1 Se at 1.98 Å and 1 O at 1.44 Å. Form D, which is 0.83 eV higher, is a pair of O atoms 1.42 Å apart that share one O1 site. Form E, which is 1.26 eV higher, is at (0.24, 0.11, 0.36), with 2 Se at 2.06 to 2.39 Å and 1 O at 1.39 Å. Form F is 1.37 eV higher and G is 1.41 eV higher. Energies are counted from the interstitial's lowest form. The interstitial's lowest hops are one from form B to form D, in which the interstitial only turns in place, 2 atoms moving by 1.07 and 0.92 Å, with its saddle at 1.44 eV; one from form D to form C, in which 3 atoms move, but not in step, by 2.54, 1.10 and 0.84 Å, at 1.44 eV; one from form C to form C, in which 2 atoms move together, by 1.10 and 1.10 Å, at 1.72 eV; one from form B to form C, in which 3 atoms move, but not in step, by 2.90, 1.10 and 0.80 Å, at 1.74 eV; one from form D to form E, in which 3 atoms move together, by 2.46, 1.01 and 0.93 Å, at 1.95 eV. Of 80 candidate hops, 15 were followed to a saddle. The search dropped 27 of the 80 beforehand, for lying over about 5 eV halfway or for sliding to another resting place. As the potential relaxes them, without DFT, the hops that it followed to a saddle cross the crystal along c at 1.72 eV, which is at best an upper limit. That figure doesn't count as a value. Halfway along, and roughly relaxed by the potential in the smaller cell, one hop whose saddle wasn't reached lies at 1.03 eV. The search broke down there, so that is no result. Its band had its highest image at 2.01 eV when given up, which is no result either. The search was then repeated with PET-OMat as the potential. As the potential relaxes them, without DFT, the hops that it followed to a saddle cross the crystal along c at 0.78 eV, which fails a check and may be far off. That figure doesn't count as a value. Halfway along, and roughly relaxed by the potential in the smaller cell, one hop whose saddle wasn't reached lies at 0.55 eV. The search broke down there, so that is no result. Its band had its highest image at 1.27 eV when given up, which is no result either. Every barrier, place, length and energy here, but the perfect crystal's, comes from structures that the learned potential relaxed and DFT didn't. Fixed settings of the search for hops, unless a run says otherwise: BFGS relaxes the defect's forms to 0.015 eV/Å or for 150 steps, whichever comes first. Each hop is first relaxed halfway along, in up to 5 of the roomiest ways past the atoms in between. Only hops that may bear on a barrier, and a few more, get a band, by one of those ways. Another way gets one only if its middle lies below that band's top, so a lower way can be missed. A band starts with 5 to 9 images between its ends, and has springs of 1 eV/Å² and the improved tangent. FIRE moves it to 0.3 eV/Å or for 25 steps, and then, with its top image climbing and looser limits for the others, to 0.04 eV/Å or for 80 steps. A band that passes a resting place is split there. A top image that hasn't settled is then moved on its own, by BFGS. A hop is given up if its ends relax to other places, if over 0.12 eV/Å is left on its top image, or if an atom jumps over 2.2 Å between images. In a larger cell BFGS relaxes each form and saddle to 0.01 eV/Å or for 110 steps, with a saddle kept from moving along its unstable mode, or along its band if none is found. It counts as lost there if its fastest atom's distance to one of its 4 nearest neighbours changes by over 0.3 Å. Any band still running 120 minutes into the search is stopped, and so is any relaxation at 180 minutes. Fixed settings of the denser bands in PET-MAD: up to 12 hops that still have no saddle, and may decide the easiest path or the barrier that was asked for, get such bands from two starts, and keep the lower. Those have 7 to 35 images between their ends, whatever number the run has set, and springs of 5 eV/Å². FIRE moves them whole for up to 250 steps, and only then do their top images climb, by BFGS. They are given up 220 minutes into the search, and in this potential the search's other two limits on time are 180 minutes longer than usual. Within one search, any second potential only recalculates the energies, with no atom moved, and its figures aren't given here.", "The remaining notes are on the crystal's structure and ground state.", "The crystal's relaxation began in space group Pbam with 24 atoms in the primitive cell, and ended within 0.03 Å of the higher symmetry of space group P4_2/mbc."]}, "run_times": {"this_calculation": ["The learned potential PET-MAD, relaxations and nudged elastic bands for an interstitial's hops, then single points of the smaller cell in PET-OMat (49 atoms, at least 15 paths, minima and saddles relaxed again with 289 atoms): 4.4 h on 16 vCPUs (AMD EPYC).", "The learned potential PET-OMat, relaxations and nudged elastic bands for an interstitial's hops, then single points of the smaller cell in PET-MAD (49 atoms, at least 18 paths, minima and saddles relaxed again with 289 atoms): 3.7 h on 16 vCPUs (Intel Xeon).", "Together these used 129 vCPU-hours."]}}